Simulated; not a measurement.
{"formula": "Sr2CoN2", "space_group": "I4/mmm", "property": "surface energy and band edges", "of": {"face": "(0 0 1)", "termination": "Sr, with N at 0.14 Å beneath it as cut"}, "method": {"name": "r²SCAN on a slab, with HSE06 for the band edges that are marked so", "program": "dft", "known_error": "Magnets with a gap are untested, and on ten faces of other crystals ionisation energies were on average 0.8 eV too low in r²SCAN and 0.4 eV off in HSE06, and up to 1.7 and 1.1 too low."}, "notes": ["The slab was started in the crystal's magnetic order, and no other was tried at the face.", "The moments are sizes, for each element's outermost atoms, however deep those lie. Each is within a sphere whose radius is about 0.4 of its atom's shortest bond, so a change in that bond at the face changes the value by that alone.", "The cut breaks 13.6 Sr–N (2.63 Å) bonds per nm², for the two new faces together.", "The slab's atoms weren't shaken in DFT, so any distortion that orders the orbitals at the face may have been missed. In our tests with a U on six faces whose ions have a choice of orbitals, shaking lowered two surface energies, by 12 and 23%.", "The slab is bare and stoichiometric. A learned potential (PET-OMat) chose its cut and starting positions, from which r²SCAN relaxed it, with its middle held. A reconstruction may have been missed.", "The remaining notes are on the crystal's structure and ground state.", "r²SCAN can choose the wrong magnetic order, or give one to a crystal that really has none."], "caution": "The crystal's structure or ground state is in some doubt; see the notes after the results.", "values": {"surface_energy_J_per_m2": 0.7, "ionisation_energy_eV": 2.27, "electron_affinity_eV": 1.57, "ionisation_energy_hse06_eV": 2.87, "electron_affinity_hse06_eV": 0.6, "gap_at_face_eV": 0.7, "tensile_surface_stress_averaged_over_directions_N_per_m": 2.3, "outer_atoms_move_out_from_slab_middle_A": {"Sr": 0.04}, "moment_within_spheres_of_topmost_atoms_μB": {"Co": 2.06}, "their_moment_within_spheres_in_the_crystal_μB": {"Co": 2.06}}, "structure": {"cell": {"a": 3.829, "c": 12.648}, "sites": [["Sr", "4e", 0, 0, 0.3484], ["Co", "2a", 0, 0, 0], ["N", "4e", 0, 0, 0.1402]], "relaxed_in": "r²SCAN", "starting_structure": "a calculated one from the Materials Project", "slab": {"atoms": 30, "thickness_A": 19.0, "surface_cell": {"a": 3.83, "b": 7.66, "gamma": 90.0}}}, "ground_state": {"method": "r²SCAN", "program": "dft", "energy_above_hull_meV_per_atom": 0, "magnetic_order": "antiferromagnetic"}, "notes_on_the_results": {"notes": ["The remaining notes are on the crystal's structure and ground state.", "Without a U, the gap in r²SCAN of a compound with moments on an open d shell can be several times too narrow."]}, "run_times": {"this_property": ["The learned potential PET-OMat, first guess at the structure, which DFT may not use (10 atoms): 8 s on 4 vCPUs (Intel Xeon).", "The learned potential PET-OMat, screening and relaxations of candidate slabs, 3 runs (at most 96 atoms): from 47 s (1 face) to 3.4 min (13 faces) on 16 vCPUs (AMD EPYC), summing to 5.4 min.", "r²SCAN relaxation in a fixed cell, 6 runs (spin-polarised, cell with vacuum): from 15 s (20 atoms, 18 k-points, 4 steps) to 3.8 min (60 atoms, 12 k-points, 4 steps) on 16 vCPUs (AMD EPYC), summing to 8.8 min.", "r²SCAN single point, 10 runs (spin-polarised): from 10 s (10 atoms, 320 k-points) to 3.9 min (60 atoms, 15 k-points, cell with vacuum) on 16 vCPUs (AMD EPYC), summing to 10 min.", "r²SCAN single point, 2 runs (20 atoms, 15 k-points, spin-polarised, cell with vacuum): 20 to 55 s each on 4 vCPUs (AMD EPYC).", "r²SCAN single point with band energies, 3 runs (spin-polarised, cell with vacuum): from 62 s (30 atoms, 32 k-points, bands at 26 k-points) to 4.2 min (60 atoms, 15 k-points, bands at 17 k-points) on 16 vCPUs (AMD EPYC), summing to 6.8 min.", "r²SCAN single point with band energies, 2 runs (10 atoms, bands at 1 k-point, spin-polarised): 9 s (36 k-points) and 13 s (135 k-points) on 4 vCPUs (AMD EPYC).", "HSE06 single point with band energies (10 atoms, 36 k-points, bands at 2 k-points, spin-polarised): 17 s on 16 vCPUs (AMD EPYC).", "HSE06 single point, 3 runs (spin-polarised, cell with vacuum): from 97 s (20 atoms, 15 k-points) to 11 min (40 atoms, 6 k-points) on 16 vCPUs (AMD EPYC), summing to 15 min.", "Together these used 12 vCPU-hours.", "These runs were for 3 cuts of its faces together."]}}